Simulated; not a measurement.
{"formula": "FeP4O12", "space_group": "C2/c", "property": "effective masses", "method": {"name": "r²SCAN+U without spin–orbit coupling or phonons, as the bare bands' conductivity masses, averaged over each edge's carriers at 300 K", "program": "The DFT code and BoltzTraP2 26.3.1", "known_error": "We have no test on magnets, whose masses depend strongly on the functional and the U."}, "notes": ["A carrier's mass is the harmonic mean over directions.", "The distance to the next band is the least at one k-point, among the states within 0.1 eV of the edge.", "The moments are held in their order, which a real crystal may have lost at 300 K. Another order, even of nearly the same energy, can halve or double a heavy mass.", "Values are capped at 50 mₑ. A heavier mass is only rough, and the interpolation's noise can make it far too light.", "These masses can depend strongly on the U, and with the same U two codes differed by a quarter in one of our tests. Real carriers in such a crystal may hop as small polarons, which are left out.", "The remaining notes are on the crystal's structure and ground state.", "In our tests on oxides, the gap in r²SCAN with a U missed measured ones by 0.5 eV on average, and was about as often too wide as too narrow.", "r²SCAN+U can choose the wrong magnetic order, or give one to a crystal that really has none."], "caution": "Some of these results are doubtful; see the notes after them.", "structure": {"cell": {"a": 8.321, "b": 11.791, "c": 9.202, "beta": 95.61}, "sites": [["Fe", "4e", 0, 0.1115, 0.25], ["P", "8f", 0.0466, 0.3399, 0.4688], ["P", "8f", 0.2422, 0.0435, 0.9975], ["O", "8f", 0.0789, 0.3109, 0.6249], ["O", "8f", 0.0876, 0.2481, 0.3648], ["O", "8f", 0.1296, 0.0054, 0.3785], ["O", "8f", 0.1348, 0.3777, 0.0789], ["O", "8f", 0.1429, 0.4497, 0.4222], ["O", "8f", 0.1727, 0.1095, 0.1138]], "relaxed_in": "r²SCAN+U (U = 2.5 eV on Fe)", "starting_structure": "a calculated one from the Alexandria database"}, "values": {"electron_mass_mₑ": 1.0, "electron_masses_by_direction_mₑ": {"at 5° from the normal to the ab plane": 0.35, "at 5° from a": 9.9, "along b": "over 50"}, "electron_density_of_states_mass_mₑ": 3.4, "effective_density_of_conduction_states_at_300_K_per_cm3": 1.6e+20, "distance_to_the_next_conduction_band_of_its_spin_eV": 0.0, "hole_mass_mₑ": 1.6, "hole_masses_by_direction_mₑ": {"along c": 0.53, "normal to the bc plane": 27, "along b": "over 50"}, "hole_density_of_states_mass_mₑ": 6.4, "effective_density_of_valence_states_at_300_K_per_cm3": 4e+20, "distance_to_the_next_valence_band_of_its_spin_eV": 0.0}, "ground_state": {"method": "r²SCAN+U", "program": "dft", "energy_above_hull_meV_per_atom": 104, "magnetic_order": "antiferromagnetic"}, "notes_on_the_results": {"notes": ["Electrons: 0.35 mₑ at 5° from the normal to the ab plane, 9.92 at 5° from a and over 940 along b, with a harmonic mean of 1.01. Their density-of-states mass, with all bands and valleys, is 3.38 mₑ. At the edge's own wavevector, the next band of its spin lies 0.13 eV higher. Among the states within 0.1 eV of the edge, that vertical distance falls to zero.", "Holes: 0.53 mₑ along c, 27.2 normal to the bc plane and over 430 along b, with a harmonic mean of 1.57. Their density-of-states mass, with all bands and valleys, is 6.37 mₑ. At the edge's own wavevector, the next band of its spin lies 0.02 eV lower. Among the states within 0.1 eV of the edge, that vertical distance falls to zero.", "The gap of these bands, 0.15 eV, is well under HSE06's, 0.34, but HSE06 can overstate the gaps of such compounds, so either may be the nearer.", "The real crystal may be a metal, without these band edges.", "The magnetic cell is twice as large as the crystal's primitive cell. That folds the bands, so the next band can be the same one, brought from another wavevector.", "A check of the slopes at some points suggests that the interpolation makes the holes about 8% too heavy."]}, "run_times": {"this_property": ["r²SCAN+U single point with band energies, 10 runs (68 atoms, 48 k-points, spin-polarised): from 81 s (bands at 24 k-points) to 4.6 min (bands at 136 k-points) on 16 vCPUs (AMD EPYC), summing to 37 min.", "BoltzTraP2, band interpolation and Boltzmann transport (68 atoms, 18 bands, 684 irreducible k-points): 12 s on 4 vCPUs (Intel Xeon).", "Together these used 10 vCPU-hours."]}}